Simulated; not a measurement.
{"fragment": "CCHN", "formula": "C2HN", "face": "NiAl(110)", "about": "Part of a network of reactions for the thermal atomic layer deposition of NiAl on itself. The slab was cut from the crystal at rev-vdW-DF2's lattice (a = 2.881 Å), and is 6.2 Å thick, with its lowest 50% of atoms held and Al and Ni outermost. In rev-vdW-DF2 it had the lowest surface energy of 8 endings of 5 low-index faces that aren't polar, each in its smallest cell, at chemical potentials midway between those of the film's equilibria with its two neighbouring solids. In rev-vdW-DF2's tests of this slab with Cl, CO and an adatom, a finer k-mesh than the energies' moved an energy of adsorption by up to 0.02 eV (1.2%), a wider cell (where the site was the same) by 0.01 eV (1.1%), and more held layers by 0.04 eV (2.9%), where the percentages are of those energies' mean size.", "method": "Plane-wave PAW DFT. rev-vdW-DF2 made the structures and vibrations, from starts that learned potentials proposed, and r²SCAN+rVV10, optB88-vdW and RPBE are single points on those structures. optB88-vdW is close kin to rev-vdW-DF2, so their agreement shows little, and RPBE has no dispersion, so it binds large fragments too weakly. A star marks what is adsorbed. Each fragment is alone in its cell on a clean face, where a film that grows is crowded and rough. Energies are electronic, with no zero-point energy unless they say so. The slab is Al32Ni32, with its lowest 32 atoms held, in a cell of 0.94 nm² by 22.5 Å, with a dipole correction. Its k-mesh is 2×2 shifted for structures and 3×3 for energies, which are extrapolated from a Gaussian smearing of 0.2 eV. Each energy had a search for lower electronic states. rev-vdW-DF2's also tested for a magnet, and the other methods have spin only where it found one. Free molecules and solids were relaxed in rev-vdW-DF2 too, in cells and meshes of their own, and each method has one cutoff for them and the slab. Atoms count as bonded within 1.22 times the sum of their covalent radii plus 0.1 Å, and hollows of different stacking aren't told apart. Wavenumbers are with the slab held still, so by the reduced mass the stretch of a bond to one of its atoms is too low, by up to about half where that atom is much the lighter.", "search": "The learned potential PET-MAD relaxed 112 starts, which were made by docking it at random sites. It then tried 64 changes to the lowest. Another learned potential relaxed 144 more starts. DFT relaxed 2 of the proposed structures.", "known_errors": ["Against 9 binding energies of H, O and small molecules on Ru, Rh and Ir, derived from measurements, the mean absolute error was 0.33 eV (29% of the mean size) in rev-vdW-DF2, 0.49 (43%) in r²SCAN+rVV10, 0.33 (29%) in optB88-vdW and 0.29 (25%) in RPBE. In rev-vdW-DF2, all of them were too strong. RPBE's error is mostly that of NH₃ and two alkanes, which it binds too weakly or not at all. In rev-vdW-DF2, 7 differences between them of over 0.2 eV (0.61 on average) were 25% off, and 100% had the right sign. So rev-vdW-DF2 missed our pass mark (0.2 eV and 25%, with differences under 50% off and 85% right in sign). Trends between faces are barely tested. No measured case had a halogen, a precursor or a large ligand, or was on Mo or a compound.", "A random 75 early fragments were searched again, about three times as hard and from another seed. In rev-vdW-DF2 that found a state over 0.1 eV lower (3% of a mean formation energy) in 6 of them, by at most 0.8 eV. The larger ones among them had had about 50 to 65 starts on PET-MAD, where later ones have 112."], "first_starts_that_became_something_else_on_PET-MAD": {"cyclo[CCHN]*": 1, "CHCN*": 1}, "formation_energy_eV": {"reaction": "2 CH4(g) + NH3(g) → CCHN* + 5 H2(g)", "rev-vdW-DF2": 3.61, "r²SCAN+rVV10": 3.94, "optB88-vdW": 3.53, "RPBE": 4.73, "range": "1.20 eV, 30% of their mean size (0.41 eV without RPBE)", "signs": "agree"}, "in_rev-vdW-DF2": {"bonded": "C to 1 Al and 2 Ni; C to 1 Ni; N to 2 Al and 1 Ni", "bonds_to_the_slab_Å": {"C1–Ni(s)": [1.91, 2.12], "C1–Al(s)": [1.97], "C2–Ni(s)": [2.01], "N4–Al(s)": [1.93, 1.95], "N4–Ni(s)": [2.03]}, "own_bonds_Å": {"C1–C2": 1.42, "C2–H3": 1.1, "C2–N4": 1.39}, "bader_charge_e": -2.19, "bader_charges_e": {"C1": -0.96, "C2": 0.32, "H3": 0.07, "N4": -1.61}, "work_function_eV": {"clean": 4.89, "with_it": 4.67}, "d_band_centre_of_the_bonded_atoms_when_clean_eV": -1.53, "largest_move_of_a_slab_atom_Å": 0.24, "wavenumbers_cm-1": "299 319 397 408 437 466 682 855 1104 1166 1281 3005", "poses_and_their_eV_above_it_on_the_structures_mesh": [["C to 1 Al and 2 Ni; C to 1 Ni; N to 2 Al and 1 Ni", 0.0], ["C to 2 Al and 1 Ni; C to 1 Ni; N to 1 Al and 2 Ni", 0.43]], "structure_Å": "C1 0.00 0.00 1.07; C2 -1.16 -0.49 1.72; H3 -1.15 -1.21 2.55; N4 -2.37 -0.07 1.18; Al(s) 1.39 -1.03 0.13; Ni(s) 0.41 1.50 -0.04; Ni(s) -1.29 -1.13 -0.18; Al(s) -2.14 1.46 0.04; Al(s) -3.79 -0.93 0.16"}, "run_times": ["a search for a fragment's poses with the learned potential PET-MAD (68 atoms): 338 s on 16 vCPUs (AMD EPYC).", "relaxations with a learned potential, and not DFT (68 atoms): 17 s on one shared H100.", "rev-vdW-DF2 relaxation of a slab, 3 runs (64 to 68 atoms): 23 to 56 s each on 16 vCPUs (AMD EPYC).", "rev-vdW-DF2 single point on a slab, with a search for lower electronic states, 3 runs (64 to 68 atoms): 11 to 212 s each on 16 vCPUs (AMD EPYC).", "r²SCAN+rVV10 single point on a slab, with a search for lower electronic states, 2 runs (64 to 68 atoms): 71 to 99 s each on 16 vCPUs (AMD EPYC).", "optB88-vdW single point on a slab, with a search for lower electronic states, 2 runs (64 to 68 atoms): 18 to 45 s each on 16 vCPUs (AMD EPYC, Intel Xeon).", "RPBE single point on a slab, with a search for lower electronic states, 2 runs (64 to 68 atoms): 17 to 43 s each on 16 vCPUs (AMD EPYC).", "rev-vdW-DF2 force constants of an adsorbate by finite differences in the DFT code (68 atoms): 361 s on 16 vCPUs (AMD EPYC)."]}